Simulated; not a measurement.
{"formula": "C12H14N4O6Zn", "space_group": "P-1", "property": "band gap", "method": {"name": "HSE06, without phonons or spin–orbit coupling, but for the values that name the coupling", "program": "dft", "known_error": ""}, "notes": ["Coordinates of k are in the reciprocal axes of the conventional cell."], "values": {"band_gap_eV": 3.98, "gap_type": "indirect", "valence_top_at": "zone-boundary point k = (0.5, 0, 0)", "conduction_bottom_at": "zone-boundary point k = (0.5, −0.5, 0)", "least_direct_gap_eV": 4.07, "least_direct_gap_at": "zone-boundary point k = (0.5, −0.5, 0)", "band_gap_with_spin_orbit_eV": 3.98}, "structure": {"cell": {"a": 5.028, "b": 6.298, "c": 12.137, "alpha": 105.06, "beta": 90.53, "gamma": 112.57}, "sites": [["Zn", "1a", 0, 0, 0], ["C", "2i", 0.0098, 0.1126, 0.784], ["C", "2i", 0.0516, 0.1138, 0.6711], ["C", "2i", 0.1474, 0.7513, 0.1435], ["C", "2i", 0.2241, 0.8457, 0.7677], ["C", "2i", 0.262, 0.8458, 0.6537], ["C", "2i", 0.3952, 0.692, 0.5817], ["O", "2i", 0.1751, 0.7722, 0.0424], ["O", "2i", 0.2441, 0.6348, 0.1884], ["O", "2i", 0.3957, 0.2938, 0.0725], ["N", "2i", 0.0997, 0.9782, 0.8312], ["N", "2i", 0.1759, 0.9815, 0.6062], ["H", "2i", 0.024, 0.7799, 0.3681], ["H", "2i", 0.2262, 0.5286, 0.5256], ["H", "2i", 0.2992, 0.7408, 0.808], ["H", "2i", 0.3707, 0.4448, 0.1071], ["H", "2i", 0.4646, 0.2136, 0.4734], ["H", "2i", 0.4382, 0.686, 0.9716], ["H", "2i", 0.5175, 0.6365, 0.635]], "relaxed_in": "r²SCAN+rVV10", "starting_structure": "a measured one from the Crystallography Open Database"}, "ground_state": {"method": "r²SCAN+rVV10", "program": "dft", "energy_above_hull_meV_per_atom": 177, "band_gap_eV": 2.67, "magnetic_order": "none"}, "notes_on_the_results": {"notes": ["Spin–orbit coupling doesn't change the gap in r²SCAN on this structure, and so is taken not to change HSE06's.", "The remaining notes are on the crystal's structure and ground state.", "Its volume ends 11% smaller than in the measured structure from which it began. The calculation leaves out thermal and zero-point expansion."]}, "run_times": {"this_property": ["HSE06 single point with band energies (37 atoms, 30 k-points, bands at 7 k-points): 25 s on 16 vCPUs (AMD EPYC).", "r²SCAN single point, 2 runs (37 atoms): 4 s (30 k-points) and 15 s (140 k-points) on 16 vCPUs (AMD EPYC).", "r²SCAN single point with band energies, 3 runs (37 atoms, 30 k-points): from 9 s (bands at 30 k-points) to 12 s (bands at 45 k-points) on 16 vCPUs (AMD EPYC), summing to 33 s.", "r²SCAN+SOC single point with band energies (37 atoms, 30 k-points, with a search for the band edges over many further k-points): 21 s on 16 vCPUs (AMD EPYC).", "Together these used 26 vCPU-minutes.", "Of these, the runs added for a study of the band edges with spin–orbit coupling (methods run: r²SCAN, r²SCAN+SOC) used 19 vCPU-minutes.", "A calculation may also rest on runs that weren't added for it."]}}